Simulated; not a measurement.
{"formula": "CsPbBr2Cl", "space_group": "Cmcm", "property": "electric field gradients and quadrupole couplings", "method": {"name": "r²SCAN+rVV10", "program": "dft", "known_error": "In our tests on 74 crystals, 83 quadrupole couplings of various elements lay typically 10% from the measured ones, and within 25% four times in five, though small ones can be far off."}, "notes": ["The gradients are for atoms at rest. Vzz is the tensor's principal value of largest size. A coupling is the size of eQVzz/h, for the isotope's tabulated quadrupole moment Q (Stone, IAEA, INDC(NDS)-0833, 2021).", "Spin–orbit coupling is left out, which can move the gradients at and beside Pb. In our tests it moved some heavy elements' by next to nothing, and Bi's in Bi₂Se₃ by over half.", "We haven't compared a gradient at Pb with measurement, so the known error doesn't cover it.", "The remaining notes are on the crystal's structure and ground state.", "Without spin–orbit coupling, the gap in r²SCAN+rVV10 of a halide of Tl or Pb is typically about 10% too narrow.", "With spin–orbit coupling a gap in r²SCAN+rVV10 is usually too narrow, so it needn't be nearer the real one than the gap without."], "structure": {"cell": {"a": 4.452, "b": 14.81, "c": 10.977}, "sites": [["Cs", "4c", 0, 0.2627, 0.25], ["Pb", "4a", 0, 0, 0], ["Br", "8f", 0, 0.3648, 0.551], ["Cl", "4c", 0, 0.9418, 0.25]], "relaxed_in": "r²SCAN+rVV10", "starting_structure": "a calculated one, made by putting other elements into a structure from the Materials Project or the Crystallography Open Database and relaxing it with the learned potential PET-OMat"}, "values": {"sites": {"Cs": {"Vzz_1e21_V_per_m2": 4.15, "asymmetry": 0.1, "isotope": "133Cs", "quadrupole_coupling_size_MHz": 0.344, "highest_NQR_line_MHz": 0.074}, "Pb": {"Vzz_1e21_V_per_m2": -3.13, "asymmetry": 0.42}, "Br": {"Vzz_1e21_V_per_m2": -12.0, "asymmetry": 0.27, "isotope": "79Br", "quadrupole_coupling_size_MHz": 89.7, "highest_NQR_line_MHz": 45.4}, "Cl": {"Vzz_1e21_V_per_m2": 8.15, "asymmetry": 0.41, "Vzz_axis": "along c", "isotope": "35Cl", "quadrupole_coupling_size_MHz": 16.1, "highest_NQR_line_MHz": 8.27}}}, "ground_state": {"method": "r²SCAN+rVV10", "program": "dft", "energy_above_hull_meV_per_atom": 12, "magnetic_order": "none"}, "notes_on_the_results": {"notes": ["By Löwdin's projections, Cl's p orbital along the axis of Vzz holds 1.72 electrons, and the two across it 1.88 each on average. These counts move charge from anions to cations, so they compare only between sites with like neighbours, and to about 0.03 electron. In our tests an imbalance of under 0.2 electron followed the gradient poorly."]}, "run_times": {"this_property": ["r²SCAN+rVV10 single point with electric field gradients (10 atoms, 120 k-points): 30 s on 4 vCPUs (Intel Xeon).", "r²SCAN+rVV10 single point (10 atoms, 120 k-points): 34 s on 4 vCPUs (Intel Xeon).", "Together these used 4.3 vCPU-minutes."]}}